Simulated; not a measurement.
{"series": "Capture at the levels of Hf_Si–Mg_Si in β-Si₃N₄", "what_changes": "the charge", "about": "These values are gathered from the members' own records, and the series may have further members that aren't given here. A pair of members is compared in the methods that have both. The methods disagree on it if two put it in opposite orders, each by more than any stated margin, and it's otherwise too close to tell if one is within that margin. Signs are counted likewise. A percentage is null where the mean size is within the margin. Agreement between methods doesn't show that they're right.", "quantities": [{"quantity": "the level above the valence band, in eV", "methods_and_checks": ["DFT, in supercells of 120 to 224 sites, with the screened hybrid HSE06, r²SCAN with 1/ε∞ of exact exchange (DD-r²SCAN), the middle-range hybrid HISS and plain r²SCAN. Each has its own band edges and its own curves, along the line between the two charges' minima. A small v is a vacancy. HSE06's levels passed their lab check, missing 55 measured ones, mostly in Si, Ge and GaN, by 0.13 eV on average (10% of the gap), while HISS's and r²SCAN's failed it. HSE06's differences within a host missed by 0.14 eV, nearly their own mean size, its only three in oxides were about 0.4 eV too shallow, and no gate oxide or silicon nitride was checked."], "members": [{"member": "(0/-1)", "note": "Its own record has further notes.", "HSE06": 0.9, "DD-r²SCAN": 1.11, "HISS": 1.2, "r²SCAN": 0.02}, {"member": "(-1/-2)", "HSE06": 1.54, "DD-r²SCAN": 2.12, "HISS": 2.02, "r²SCAN": 1.02}], "agreement": {"margin": 0.03, "all methods": {"on_each_member's_sign": {"disagree": 0}, "on_each_pair's_order": {"disagree": 0}}, "DD-r²SCAN against HSE06": {"on_each_member's_sign": {"disagree": 0}, "on_each_pair's_order": {"disagree": 0}, "mean_difference": 0.395, "mean_absolute_difference_as_percent_of_the_mean_size": 32.4, "mean_absolute_difference_in_changes_between_members_as_percent_of_their_mean_size": 57.8}, "HISS against HSE06": {"on_each_member's_sign": {"disagree": 0}, "on_each_pair's_order": {"disagree": 0}, "mean_difference": 0.39, "mean_absolute_difference_as_percent_of_the_mean_size": 32.0, "mean_absolute_difference_in_changes_between_members_as_percent_of_their_mean_size": 28.1}, "r²SCAN against HSE06": {"on_each_member's_sign": {"disagree": 0}, "on_each_pair's_order": {"disagree": 0}, "mean_difference": -0.7, "mean_absolute_difference_as_percent_of_the_mean_size": 57.4, "mean_absolute_difference_in_changes_between_members_as_percent_of_their_mean_size": 56.2}}}, {"quantity": "the mean of the two charges' relaxation energies, in eV", "methods_and_checks": ["DFT, in supercells of 120 to 224 sites, with the screened hybrid HSE06, r²SCAN with 1/ε∞ of exact exchange (DD-r²SCAN), the middle-range hybrid HISS and plain r²SCAN. Each has its own band edges and its own curves, along the line between the two charges' minima. A small v is a vacancy. These missed their lab check: 20 in HSE06, mostly in GaN, were too large by 0.17 eV on average (53% of their mean), as an offset and not a factor, though changes within a host were good to 28%."], "members": [{"member": "(0/-1)", "note": "Its own record has further notes. DD-r²SCAN's rests on an extended curve. In HSE06 and r²SCAN the relaxation energy of Hf_Si–Mg_Si(0) is from a calculated point that the curves leave out, where the carrier has partly spread.", "HSE06": 2.46, "DD-r²SCAN": 2.69, "HISS": 2.94}, {"member": "(-1/-2)", "note": "r²SCAN's rests on an extended curve.", "HSE06": 0.81, "DD-r²SCAN": 0.89, "HISS": 0.94, "r²SCAN": 0.66}]}, {"quantity": "the classical barrier to capturing a hole, in eV, where the level is in the gap and the curves give one under 2.5", "methods_and_checks": ["DFT, in supercells of 120 to 224 sites, with the screened hybrid HSE06, r²SCAN with 1/ε∞ of exact exchange (DD-r²SCAN), the middle-range hybrid HISS and plain r²SCAN. Each has its own band edges and its own curves, along the line between the two charges' minima. A small v is a vacancy. These missed their lab check: half of 16 in HSE06 were 0.12 to 2.3 eV where the measured activation energy is under 0.09, so a high one doesn't show that the real capture is slow."], "members": [{"member": "(0/-1)", "note": "Its own record has further notes. r²SCAN's rests on an extended curve."}, {"member": "(-1/-2)", "note": "HSE06's, DD-r²SCAN's, HISS's and r²SCAN's rest on an extended curve."}]}]}